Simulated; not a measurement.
{"formula": "YCo6As4", "space_group": "P-6m2", "property": "altermagnetism and spin splitting", "method": {"name": "r²SCAN", "program": "dft", "known_error": "Its classing of a given order agreed with a second analysis for all 137 antiferromagnets in our tests, so it is as sure as the calculated order and structure."}, "notes": ["The remaining notes are on the crystal's structure and ground state.", "r²SCAN puts the magnetic metals Cr, Fe and Co too low in energy beside many of their compounds, so one that has been made can seem unstable, most of all where that element is among its competing phases.", "A non-collinear magnetic order, of which none was calculated, may be lower.", "r²SCAN can give a metal moments that are too large, or that the real one lacks, and can choose the wrong order."], "caution": "The crystal's structure or ground state is in some doubt; see the notes after the results.", "values": {"is_altermagnet": false, "largest_spin_moment_within_a_sphere_μB": 1.14}, "structure": {"cell": {"a": 6.783, "c": 3.681}, "sites": [["Y", "1a", 0, 0, 0], ["Co", "3j", 0.535, 0.465, 0], ["Co", "3k", 0.2042, 0.7958, 0.5], ["As", "1c", "1/3", "2/3", 0], ["As", "3k", 0.8123, 0.1877, 0.5]], "relaxed_in": "r²SCAN", "starting_structure": "a calculated one from the Open Quantum Materials Database"}, "ground_state": {"method": "r²SCAN", "program": "dft", "energy_above_hull_meV_per_atom": 82, "magnetic_order": "antiferromagnetic"}, "notes_on_the_results": {"notes": ["In the calculated order, spins are parallel out to 2.63 Å, and opposed in 2/3 of the Co1–Co1 pairs at 2.68 Å and in none of the Co1–Co2 pairs at 2.78 Å. An element's sites are numbered as they come in the structure. The real crystal's pattern can be another.", "It isn't an altermagnet, since a translation takes one spin's atoms to the other's, which makes the two spins' bands the same at every k-point. None of the orders that were searched is one.", "The remaining notes are on the crystal's structure and ground state.", "In its magnetic order, a distortion shifts atoms by up to 0.01 Å, which is averaged out in the structure that is given."]}}